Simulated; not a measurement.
{"formula": "CuGe2P3", "space_group": "Imm2", "property": "effective masses", "method": {"name": "HSE06 with spin–orbit coupling and without phonons, as the bare bands' conductivity masses, averaged over each edge's carriers at 300 K", "program": "dft"}, "notes": ["Coordinates of k are in the reciprocal axes of the conventional cell."], "caution": "Some of these results are doubtful; see the notes after them.", "structure": {"cell": {"a": 3.783, "b": 11.309, "c": 5.365}, "sites": [["Cu", "2a", 0, 0, 0], ["Ge", "4d", 0, 0.3372, 0.0148], ["P", "2b", 0, 0.5, 0.2723], ["P", "4d", 0, 0.1613, 0.2475]], "relaxed_in": "r²SCAN", "starting_structure": "a calculated one from the Alexandria database"}, "values": {"electron_mass_mₑ": 0.2, "electron_mass_in_the_lightest_direction_mₑ": 0.13, "electron_mass_in_the_heaviest_direction_mₑ": 0.34, "electron_density_of_states_mass_mₑ": 0.33, "effective_density_of_conduction_states_at_300_K_per_cm3": 4.7e+18, "hole_mass_mₑ": 0.32, "hole_mass_in_the_lightest_direction_mₑ": 0.14, "hole_mass_in_the_heaviest_direction_mₑ": "over 50", "hole_density_of_states_mass_mₑ": 1.3, "effective_density_of_valence_states_at_300_K_per_cm3": 3.8e+19}, "measured": ["Measured on CuGe2P3 (F-43m): hole mass 0.56 m_e (optical effective mass, p-type, Hall and infrared reflectivity)."], "ground_state": {"method": "r²SCAN", "program": "dft", "energy_above_hull_meV_per_atom": 5, "magnetic_order": "none"}, "notes_on_the_results": {"notes": ["Electrons at 300 K, from the DFT code's levels in HSE06, with spin–orbit coupling. The sums are on a k-mesh of 41,760 points, which is filled where there are carriers. HSE06's levels were found at 161 distinct points, and give a gap of 0.34 eV. The electrons lie in two valleys near k = (0, 1, 0.33). Another minimum is 0.24 eV further from the gap, in two valleys near k = (0.34, 1, 0).", "Over all their valleys, the conductivity mass is 0.13 mₑ along a, 0.23 along c and 0.34 along b, with a harmonic mean of 0.20. The density-of-states mass is 0.33 mₑ, and so the complexity factor is 2.1, which is that mass over the conductivity mass's harmonic mean in all three directions, both unrounded, to the power 3/2. Among the calculated states within 0.1 eV of the edge, the next band lies at least 0.07 eV higher at the same wavevector.", "By our limits, HSE06 was made self-consistent on a thinned k-mesh here. In our tests such a mesh left light masses up to 7% off where the direct gap was under 0.8 eV.", "Holes at 300 K, from the DFT code's levels in HSE06, with spin–orbit coupling. The sums are on a k-mesh of 16,704 points, which is filled where there are carriers. HSE06's levels were found at 140 distinct points, and give a gap of 0.34 eV. The holes lie in one valley at Γ. The valley that holds the edge is spread out in k, with states within 26 meV of the edge up to 0.56 Å⁻¹ from it.", "Over all their valleys, the conductivity mass is 0.14 mₑ along a, 0.48 along c and 74 along b, with a harmonic mean of 0.32. The density-of-states mass is 1.31 mₑ, and so the complexity factor is 8.3, which is that mass over the conductivity mass's harmonic mean in all three directions, both unrounded, to the power 3/2. Among the calculated states within 0.1 eV of the edge, the next band lies at least 0.56 eV lower at the same wavevector.", "A mass over 50 mₑ is only rough.", "The remaining notes are on the crystal's structure and ground state.", "The crystal lies 5 meV per atom above another structure of this formula, one from Alexandria in space group Cc.", "The ground state's bands, in r²SCAN, touch or overlap only slightly, and that functional can close a real gap."], "on_the_method": {"known_error": "We have no test on so narrow a gap, and in our tests on 15 crystals without moments and with gaps over 1 eV, HSE06's electron masses were typically 10% from the measured ones, while holes' are less sure."}}, "run_times": {"this_property": ["HSE06 single point with band energies, 4 runs (6 atoms, 135 k-points): from 57 s (bands at 4 k-points) to 86 s (bands at 7 k-points) on 16 vCPUs (AMD EPYC), summing to 4.4 min.", "r²SCAN single point with band energies, 2 runs (6 atoms, 48 k-points, bands at 78 k-points): 7 to 8 s each on 4 vCPUs (AMD EPYC).", "HSE06+SOC single point with band energies, 23 runs (6 atoms, 72 k-points): from 1.7 min (bands at 3 k-points) to 11 min (bands at 20 k-points) on 16 vCPUs, summing to 2.1 h.", "Together these used 35 vCPU-hours."]}}